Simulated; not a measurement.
{"formula": "Sr6TiO8", "space_group": "Fm-3m", "property": "point defect", "of": {"defect": "Li on Sr's site"}, "method": {"name": "HSE06 supercell at one k-point, with the atoms held where r²SCAN left them after a search in PBEsol, and corrected for its size", "program": "VASP 6.6.1, with our DFT code for the band gap and the permittivities, and pydefect 0.10.1 for the correction", "known_error": "Only two deep acceptors' levels were checked, which were 0.06 and 0.13 eV deeper than measured; it binds localised holes less deeply than our study in r²SCAN, by up to 2 eV in the widest gaps."}, "notes": ["Charges from +1 to −1 were calculated, in a supercell of 60 atoms whose images lie 10.0 Å apart. There, at one mean-value k-point, away from Γ, VASP relaxed eleven defect structures with PBEsol, and then, with r²SCAN, the best at each charge that the defect held. A relaxation stops, often at its first step in the second functional, once it is predicted to gain under 4 meV more in the first or 8 meV in the second, and that gain is counted. One that runs out of steps may have up to 50 meV left. The size correction (after Kumagai and Oba) uses a static permittivity of 21.", "This Li has no valence electron left to give once the defect's charge is −1, so at +1 the further holes are on the host's atoms. Only the nearest neighbours are listed, so longer bonds may be left out.", "In such a compound of Ti, HSE06's gap may be too wide as well as too narrow, and the levels' depths err with it.", "The remaining notes are on the crystal's structure and ground state.", "In a wide-gap oxide of Ti, V, Nb, Ta, Mo or W, the gap in r²SCAN is typically 0 to 15% below the measured edge of absorption, by our tests."], "caution": "Some of these results are doubtful; see the notes after them.", "values": {"host_band_gap_eV": 4.75, "stable_charges": [1, -1], "transition_levels": [{"charges": "+1/-1", "above_valence_band_eV": 1.04, "below_conduction_band_eV": 3.7}]}, "structure": {"cell": {"a": 10.024}, "sites": [["Sr", "24d", 0, 0.25, 0.25], ["Ti", "4a", 0, 0, 0], ["O", "8c", 0.25, 0.25, 0.25], ["O", "24e", 0.203, 0, 0]], "relaxed_in": "r²SCAN", "starting_structure": "a guess, made by putting other elements into a structure that a learned potential had relaxed, and scaling its cell"}, "ground_state": {"method": "r²SCAN", "program": "our DFT code", "energy_above_hull_meV_per_atom": 74, "magnetic_order": "none"}, "notes_on_the_results": {"notes": ["VASP then ran HSE06 on four of the defect's structures and on the perfect cell, with the atoms held. Those are the states that were stable in r²SCAN or might become so, and the hybrid hasn't tested any other charge. The valence-band top is the perfect cell's highest level, moved by r²SCAN's step from its k-point to the true top, and the gap of 4.7 eV is HSE06's by our DFT code.", "As the Fermi level rises through the gap, the defect's charge goes from +1 to −1. (+1/−1) lies 1.04 eV above the valence-band top and 3.70 eV below the conduction-band bottom. It takes more than one electron at once (negative U), and there the charge 0 lies 0.21 eV higher.", "Counting from the valence-band top, the study from r²SCAN's energies, in the same gap, has (+1/0) unsettled at 0.75 eV; (0/−1) at 1.10 eV. That study's energy at a charge of 0 isn't plain r²SCAN's, whose self-interaction tends to spread a carrier. The trapped hole's energy is taken from its orbital, as calculated in the same structure without that carrier.", "At a charge of −1, it has 3 O at 1.95 to 2.18 Å, where Sr had 6 O at 2.51 to 2.55 Å (of which 3 O are now 3.03 to 3.37 Å away), and lies 0.8 Å off the site. At a charge of +1, it has 4 O at 1.95 to 2.31 Å, where Sr had 6 O at 2.51 to 2.55 Å (of which 2 O are now 3.14 to 3.53 Å away), and lies 0.8 Å off the site, and one O atom has moved 2.6 Å off its site, and two O have formed a bond of 1.49 Å.", "At a charge of +1, HSE06 leaves a force of 0.8 eV/Å, net of any in the perfect cell, on an atom, so that state might gain up to some tenths of an eV by relaxing. With self-interaction taken out, the study in r²SCAN traps a hole 1.10 eV from the valence-band top, at a charge of 0. Methods can differ by half an eV or more on such a carrier, even on one structure."]}, "run_times": {"this_property": ["Our DFT code, r²SCAN single point (15 atoms, 4×4×4 k-mesh): 6 s on 4 vCPUs (AMD EPYC).", "Our DFT code, HSE06 single point with band energies (15 atoms, 3×3×3 k-mesh, bands at 1 k-point): 20 s on 16 vCPUs (AMD EPYC).", "Our DFT code, r²SCAN single point with band energies (15 atoms, 4×4×4 k-mesh, bands at 4 k-points): 7 s on 4 vCPUs (AMD EPYC).", "Our DFT code, r²SCAN DFPT Γ-point phonons, permittivity and Born charges with their ground state (15 atoms, 4×4×4 k-mesh, further k-points of its own for the field's response): 46 s on 16 vCPUs (AMD EPYC).", "pydefect, finite-size charge corrections, 23 runs: 2 to 5 s each on 4 vCPUs (AMD EPYC), summing to 66 s.", "Its runs, timed or not, include those on the perfect crystal, and the semilocal search for the defect's structures."]}}